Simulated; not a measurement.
{"formula": "Gd4Te3Se4", "space_group": "C2/m", "property": "Mössbauer parameters", "of": {"nucleus": "155Gd"}, "method": {"name": "r²SCAN+rVV10", "program": "dft", "known_error": "In our tests its isomer shifts missed 17 measured ones by 0.02 mm/s on average, of a range of 0.7."}, "notes": ["The parameters are for atoms at rest. Velocities are for the γ ray of 86.5 keV. The coupling is eQVzz, for the ground level's tabulated quadrupole moment Q of +1270 mb (Stone, IAEA, INDC(NDS)-0833, 2021).", "The isomer shift is against a source in SmPd₃, from the density at the nucleus by a straight line that is fitted to the measured shifts of 17 sites. Thirteen of those sites are in closely related silicides, and none is in an oxide. In our tests on three metals, Vzz was 0.4 to 1.6 times the measured one.", "Spin–orbit coupling is left out, which can move the gradients at and beside Gd and Te. In our tests it moved some heavy elements' by next to nothing, and Bi's in Bi₂Se₃ by over half.", "The gradients are those of the magnetic state, whose order, uneven filling of the orbitals or slight distortion can give a site a gradient or an asymmetry that the structure's symmetry forbids.", "The remaining notes are on the crystal's structure and ground state.", "The gap in r²SCAN+rVV10 is typically 20 to 30% too narrow, by our tests.", "r²SCAN+rVV10 can choose the wrong magnetic order, or give one to a crystal that really has none."], "values": {"sites": {"Gd": {"isomer_shift_mm_per_s": 0.56, "quadrupole_coupling_mm_per_s": 2.17, "Vzz_1e21_V_per_m2": 4.93, "asymmetry": 0.23, "Vzz_axis": "at 78° to its shortest bond (to Se)"}}}, "structure": {"cell": {"a": 7.038, "b": 14.023, "c": 7.018, "beta": 105.41}, "sites": [["Gd", "8j", 0.2407, 0.3426, 0.7443], ["Te", "2a", 0, 0, 0], ["Te", "4i", 0.3769, 0, 0.6249], ["Se", "4g", 0, 0.2897, 0], ["Se", "4h", 0, 0.2046, 0.5]], "relaxed_in": "r²SCAN+rVV10", "starting_structure": "a calculated one, made by putting other elements into a structure from the Materials Project or the Crystallography Open Database and relaxing it with the learned potential PET-OMat"}, "ground_state": {"method": "r²SCAN+rVV10", "program": "dft", "energy_above_hull_meV_per_atom": 19, "magnetic_order": "antiferromagnetic"}, "notes_on_the_results": {"notes": ["No hyperfine field is given, since in our tests at Eu and Gd its contact part was 3 to 8 times the whole measured field."]}, "run_times": {"this_property": ["r²SCAN+rVV10 single point with electric field gradients (11 atoms, 135 k-points, spin-polarised): 2.4 min on 16 vCPUs (Intel Xeon)."]}}